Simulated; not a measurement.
{"formula": "CH4FrN3", "space_group": "Pnma", "property": "refractive index and optical absorption", "method": {"name": "r²SCAN+rVV10 by independent particles, moved to HSE06's gap, without excitons, local fields, phonons or spin–orbit coupling", "program": "dft", "known_error": "In our tests on 54 crystals with direct gaps over 1.2 eV, it missed the refractive index measured below the gap by 3% on average, while Abbe numbers were about a quarter too high, and absorption near the edge was often only half the measured."}, "notes": ["Local fields, which are strong in a molecule or a molecular ion, would lower the index most along its bonds, and can halve the birefringence.", "The remaining notes are on the crystal's structure and ground state.", "Nearly all the compounds of Fr from which the hull is built are copies of like elements' compounds, so a missing competing phase is likelier than usual.", "The gap in r²SCAN+rVV10 is typically 20 to 30% too narrow, by our tests."], "structure": {"cell": {"a": 7.154, "b": 7.262, "c": 7.911}, "sites": [["Fr", "4c", 0.0133, 0.25, 0.0829], ["C", "4c", 0.114, 0.25, 0.6319], ["N", "4c", 0.4725, 0.25, 0.9864], ["N", "8d", 0.1735, 0.0835, 0.6814], ["H", "8d", 0.0641, 0.6294, 0.5443], ["H", "8d", 0.2225, 0.6025, 0.268]], "relaxed_in": "r²SCAN+rVV10", "starting_structure": "a guess, made by putting other elements into another crystal's structure, with its cell estimated from like compounds, by learned potentials and a fit to DFT's volumes"}, "values": {"refractive_index_at_long_wavelengths": 1.78, "electronic_permittivity": 3.17, "refractive_index_at_589_nm": 1.81, "refractive_index_at_589_nm_by_polarisation": {"along a": 1.77, "along b": 1.9, "along c": 1.76}, "birefringence_at_long_wavelengths": 0.126, "birefringence_at_589_nm": 0.142, "abbe_number": 39, "onset_of_direct_absorption_at_1_per_μm_eV": 5.35, "onset_above_band_gap_eV": 0.33, "onset_of_direct_absorption_at_10_per_μm_eV": 5.74, "direct_absorption_at_589_nm_per_μm": 0, "efficiency_of_an_ideal_solar_cell_0.5_μm_thick_by_direct_absorption_percent": 0.0}, "ground_state": {"method": "r²SCAN+rVV10", "program": "dft", "energy_above_hull_meV_per_atom": 0, "magnetic_order": "none"}, "notes_on_the_results": {"notes": ["Every transition is moved up by 0.80 eV, which makes the least direct gap 5.05 eV, as in HSE06. That is also its band gap, to within 0.02 eV.", "The transition across r²SCAN+rVV10's least direct gap, at Γ, is forbidden or nearly so: its Kane energy 2|p|²/m is under 0.01 eV. The first transition at that point whose mean Kane energy is 1 eV or more lies 0.99 eV higher.", "Direct absorption that is under 1 per μm, but can still matter in a thick piece, begins at the least direct gap of 5.05 eV.", "Some polarisation reaches 1 per μm at 5.25 eV, and at 5.73 eV all of them do, a spread of 0.48 eV. By axis, it is first reached at 5.73 eV along a, 5.25 eV along b and 5.65 eV along c.", "Up to 12 eV, the mean ε₂, smoothed by 0.1 eV, has peaks of 4.1 at 6.9 eV, 1.9 at 9.1 eV and 3.1 at 11.3 eV.", "The onsets share the error of HSE06's gap. In our tests on crystals other than halides to which it gave 4 to 6 eV, HSE06 missed 14 measured band gaps by 0.4 eV on average, nearly always too narrow, and 28 edges of absorption by as much, either way."]}, "run_times": {"this_property": ["HSE06 single point with band energies (36 atoms, 3×3×3 k-mesh, bands at 8 k-points): 32 s on 32 vCPUs (Intel Xeon).", "r²SCAN+rVV10 single point with independent-particle optics, 2 runs (36 atoms, 48 k-points): 18 s (1 k-point for the optics, 58 empty bands) and 3.2 min (95 empty bands, k·p interpolation between the k-points) on 16 vCPUs (Intel Xeon).", "Together these used 73 vCPU-minutes."]}}